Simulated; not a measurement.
{"formula": "Eu3Re2O10", "space_group": "C2/m", "property": "band gap", "method": {"name": "HSE06, without phonons or spin–orbit coupling", "program": "dft", "known_error": "In our tests HSE06 and r²SCAN disagreed on which magnets are half-metals, as on Co₂MnSi and Co₂FeSi, and we have no test of one spin's gap against measurement."}, "notes": ["HSE06 exaggerates a metal's splitting of the spins, and can make a half-metal of one that really has no such gap, or no moments.", "The calculation keeps the crystal's symmetry, so it could miss a gap that needs orbitals or charges to order, or atoms to pair.", "The remaining notes are on the crystal's structure and ground state.", "r²SCAN can make the volume of a compound of divalent Eu 5% too small. It also binds trivalent Eu too weakly, by about 0.6 eV for each Eu atom beyond its usual error, in our test against measurement.", "r²SCAN can choose the wrong magnetic order in a metal."], "caution": "The crystal's structure or ground state is in some doubt; see the notes after the results.", "values": {"band_gap_eV": 0.0, "gap_of_one_spin_eV": 2.06}, "structure": {"cell": {"a": 7.737, "b": 7.656, "c": 7.1, "beta": 113.7}, "sites": [["Eu", "2a", 0, 0, 0], ["Eu", "4h", 0, 0.2563, 0.5], ["Re", "4i", 0.3615, 0, 0.8189], ["O", "4i", 0.0947, 0, 0.7188], ["O", "4i", 0.328, 0, 0.5279], ["O", "4i", 0.3498, 0, 0.089], ["O", "8j", 0.1276, 0.2631, 0.2088]], "relaxed_in": "r²SCAN", "starting_structure": "a guess, made by putting other elements into another crystal's structure, and relaxing or resizing it with learned potentials"}, "ground_state": {"method": "r²SCAN", "program": "dft", "energy_above_hull_meV_per_atom": 32, "band_gap_eV": 0.0, "band_gap_with_spin_orbit_eV": 0.0, "magnetic_order": "ferromagnetic", "kind_of_order_is_decided_in_this_method": false}, "notes_on_the_results": {"notes": ["It is a half-metal in HSE06: the minority spin has a gap of 2.06 eV, with the Fermi level about 1.6 eV above the gap's lower edge.", "In r²SCAN it is a half-metal too.", "The remaining notes are on the crystal's structure and ground state.", "Its Eu has a moment of about 6 μB, which marks it as trivalent, or nearly so. The real trivalent ion has no moment in its ground state, since its orbital moment, which is left out here, cancels its spin. r²SCAN also puts its one empty majority-spin 4f level at or just above the Fermi level, which closes any real gap or makes it far too narrow.", "The magnetic order is undecided, since the lowest states are too close to rank with confidence.", "r²SCAN puts europium's filled 4f states too high, which often closes a gap, and then makes its magnetic order unreliable. In that functional the crystal's electrons nearly fill whole bands, so the real one may well be a semiconductor."]}, "run_times": {"this_property": ["HSE06 single point with band energies, 2 runs (15 atoms, 100 k-points, bands at 15 k-points, spin-polarised): 2.4 to 3.3 min each on 16 vCPUs (Intel Xeon).", "PBEsol+U single point, 2 runs (15 atoms, 12 k-points, spin-polarised): 6 to 7 s each on 4 vCPUs (Intel Xeon).", "PBEsol+U search for the lowest filling of the orbitals (15 atoms, 12 k-points, spin-polarised, light settings): 2.9 min on 4 vCPUs (Intel Xeon).", "Together these used 1.7 vCPU-hours."]}}